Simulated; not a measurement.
{"formula": "Cs9GaO4", "space_group": "I4/mcm", "property": "surface energy and work function", "of": {"face": "(1 0 0)", "termination": "Cs, with Cs at 0.96 Å and Cs at 2.23 Å beneath it as cut"}, "method": {"name": "r²SCAN+rVV10 on a slab", "program": "dft"}, "notes": ["The cut breaks 4.2 Cs–Cs (5.28 Å) bonds per nm², for the two new faces together.", "The slab is bare and stoichiometric. A learned potential (PET-OMat) chose its cut and starting positions, from which r²SCAN+rVV10 relaxed it."], "caution": "Some of these results are doubtful; see the notes after them.", "structure": {"cell": {"a": 15.522, "c": 12.387}, "sites": [["Cs", "4c", 0, 0, 0], ["Cs", "8h", 0.0805, 0.5805, 0], ["Cs", "8h", 0.3371, 0.8371, 0], ["Cs", "16j", 0.2756, 0, 0.25], ["Ga", "4b", 0, 0.5, 0.25], ["O", "16l", 0.0689, 0.5689, 0.3406]], "relaxed_in": "r²SCAN+rVV10", "starting_structure": "a calculated one from the Open Quantum Materials Database", "slab": {"atoms": 56, "thickness_A": 15.5, "surface_cell": {"a": 12.39, "b": 15.52, "gamma": 90.0}}}, "values": {"surface_energy_J_per_m2": null, "work_function_eV": null}, "ground_state": {"method": "r²SCAN+rVV10", "program": "dft", "energy_above_hull_meV_per_atom": 0, "magnetic_order": "ferromagnetic", "kind_of_order_is_decided_in_this_method": false}, "notes_on_the_results": {"notes": ["The slab, or the cell that it's set against, may not have kept the crystal's state of spins and orbitals. So its figures are unreliable, and none is given as a value.", "The remaining notes are on the crystal's structure and ground state.", "The magnetic order is undecided, since a rougher run with opposed spins, which are slight within the atomic spheres, ended near or below parallel spins and wasn't followed up. DFT often gives a metal weak moments that the real one lacks, so this one's may not be real."], "on_the_method": {"known_error": "None applies, since it gives no value."}}, "run_times": {"this_property": ["The learned potential PET-OMat, first guess at the structure, which DFT may not use (28 atoms): 9 s on 4 vCPUs (Intel Xeon).", "The learned potential PET-OMat, screening and relaxations of candidate slabs, 4 runs: from 75 s (at most 96 atoms, 1 face) to 6.6 min (at most 96 atoms, 12 faces) on 16 vCPUs (AMD EPYC), summing to 15 min.", "r²SCAN+rVV10 relaxation in a fixed cell, 5 runs (9 k-points, spin-polarised, cell with vacuum): from 2.4 min (28 atoms, 5 steps) to 23 min (56 atoms, 7 steps) on 16 vCPUs (AMD EPYC), summing to 64 min.", "r²SCAN+rVV10 single point, 6 runs (spin-polarised): from 2.8 min (28 atoms, 25 k-points, cell with vacuum) to 16 min (28 atoms, 180 k-points) on 16 vCPUs (AMD EPYC), summing to 46 min.", "r²SCAN+rVV10 single point, 2 runs (56 atoms, 25 k-points, spin-polarised, cell with vacuum): 10 to 18 min each on 32 vCPUs (AMD EPYC).", "Together these used 48 vCPU-hours.", "These runs were for 5 cuts of its faces together."]}}